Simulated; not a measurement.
{"material": "amorphous Zr₀.₈Hf₀.₂O₂ on monolayer MoTe₂", "family": "amorphous insulators on monolayer channels", "design": {"channel": "MoTe2", "host": "Zr", "guest": "Hf", "share": 0.2, "nitrogen": 0}, "what": "one periodic stack of amorphous Zr₀.₈Hf₀.₂O₂ and monolayer MoTe₂, with two interfaces", "formula": "Hf9Mo12Zr36H8O94Te24", "method": "A stack is periodic, with one perfect trigonal prismatic sheet of 12 formula units between the two faces of a film of the insulator. The film was melted and quenched alone by the learned potential PET-MAD, with every mass set to 25 u, and four hydrogens on each face, which extra anions balance (two H₂O in an oxide). Restraints kept it within 21 Å, the anions apart, and each hydrogen on an anion near its face. That potential, with D3's dispersion, laid the sheet on the film and set the stack's height. Then r²SCAN+rVV10 relaxed its atoms for up to about eight steps at Γ, and r²SCAN at one other k-point lined up the sheet and the film's middle by the potentials at their atoms. The insulator's edges are medians over 6 cells of the glass alone, which PET-MAD quenched and r²SCAN relaxed. They are from PBE0 with 1/ε∞ of exact exchange, in one snapshot of PET-MAD's zero-point and 300 K vibrations. The sheet is cut from the 2H crystal, as r²SCAN+rVV10 relaxes that. Its edges are the free sheet's in HSE06, each moved as spin–orbit coupling moves r²SCAN's. The code is our DFT code, but for the crystal, the spin–orbit shifts and the glass's ε∞, which are VASP's.", "check_against_measurements": {"summary": "This method failed its check, against 20 barriers for holes by photoemission on MoS₂ and WS₂ of one or more layers. A change of insulator was 1.31 eV off (root mean square), where 0.5 was allowed and predicting no change gives 1.28. The values were 1.0 eV off, and the worst, one each of TiO₂ and ZnO, 2.5 eV. Three changes of channel on silica were 0.95 eV off, against 0.57. Six conduction edges by internal photoemission were from 0.4 eV too low to 1.4 eV too high. These figures are from before hydrogen was tethered to the anions in the melt. The channel's gap, which the barrier for electrons subtracts, is unchecked, as are the density, the permittivity and the bonds.", "properties": {}}, "caveats": ["The barriers rest on the dipoles of the film's faces, which the potential and the assumed amount of hydrogen set, and the standard errors leave that out. The potential feels no long-range field, and nothing keeps a film unpolarised. So a stack's barriers are for the film's middle, between faces whose own can differ by 2 eV. An insulator that is grown on a sheet may meet it quite differently, and its screening of the sheet's gap isn't included.", "A stack has a gap if r²SCAN gives it over 0.3 eV at its one k-point. The others are averaged in, and the mean is unsound if they are the majority.", "By our own rule, a cell is partly crystallised if its cations' strongest Bragg peak is over half a perfect crystal's. Glassy ones have 0.15 to 0.4 of it, and some lie between.", "The hybrid's gaps of these glasses can miss those of real films by about 2 eV either way. Silica's is 9.9 eV against a measured 8.9 (Afanas'ev and Stesmans, 2000).", "The quick quench leaves defects in some films, such as molecules of water, or silicon with under four anions."], "this_stack": {"electron_barrier_ev": 1.497, "hole_barrier_ev": 2.651, "r2scan_gap_at_one_k_point_ev": 1.519}, "mean_of_all_stacks": {"electron_barrier_ev": 1.319, "hole_barrier_ev": 2.832, "percent_with_a_gap": 100.0}, "partly_crystallised": false, "strongest_bragg_peak_of_the_cations": 0.216, "closest_pair_across_without_hydrogen": {"atoms": "Te–O", "angstrom": 3.08}, "hydrogens_on_no_anion": 0, "quench_ps": 13.8, "structure_from_learned_potential": {"lattice_angstrom": [[12.271, 0.0, 0.0], [-6.135, 10.627, 0.0], [0.0, 0.0, 25.268]], "sites_fractional": [["Mo", 0.1627, 0.673, 0.0751], ["Te", 0.8268, 0.3403, 0.0048], ["Te", 0.8288, 0.3406, 0.1467], ["Mo", 0.3274, 0.0063, 0.0753], ["Te", 0.9952, 0.6735, 0.0045], ["Te", 0.9958, 0.6736, 0.1455], ["Mo", 0.1624, 0.1727, 0.0759], ["Te", 0.8278, 0.8395, 0.0045], ["Te", 0.8285, 0.841, 0.1463], ["Mo", 0.3279, 0.5068, 0.0748], ["Te", 0.9959, 0.1717, 0.0054], ["Te", 0.9937, 0.1741, 0.1454], ["Mo", 0.4956, 0.8408, 0.0754], ["Te", 0.1615, 0.5061, 0.0035], ["Te", 0.162, 0.5063, 0.1464], ["Mo", 0.4951, 0.3403, 0.0751], ["Te", 0.1616, 0.0068, 0.0037], ["Te", 0.1619, 0.0067, 0.1469], ["Mo", 0.6609, 0.6731, 0.0758], ["Te", 0.3278, 0.3392, 0.0042], ["Te", 0.3291, 0.3413, 0.1461], ["Mo", 0.827, 0.0065, 0.0754], ["Te", 0.4954, 0.6738, 0.0043], ["Te", 0.4929, 0.6731, 0.1464], ["Mo", 0.6615, 0.1732, 0.0758], ["Te", 0.3289, 0.8401, 0.0042], ["Te", 0.3286, 0.8401, 0.1464], ["Mo", 0.8277, 0.5068, 0.0755], ["Te", 0.4948, 0.1729, 0.0044], ["Te", 0.4942, 0.1733, 0.1464], ["Mo", 0.9961, 0.8416, 0.0753], ["Te", 0.6614, 0.5072, 0.0043], ["Te", 0.661, 0.5057, 0.1465], ["Mo", 0.9949, 0.3408, 0.075], ["Te", 0.662, 0.0071, 0.0042], ["Te", 0.6613, 0.007, 0.1472], ["O", 0.4556, 0.4295, 0.6782], ["O", 0.2816, 0.013, 0.5547], ["O", 0.6084, 0.3906, 0.4931], ["O", 0.8143, 0.7456, 0.8394], ["O", 0.0192, 0.7035, 0.5474], ["O", 0.9386, 0.4123, 0.6996], ["O", 0.6603, 0.1534, 0.3139], ["O", 0.2639, 0.8165, 0.6081], ["O", 0.209, 0.5397, 0.7217], ["O", 0.7672, 0.5997, 0.5652], ["O", 0.1361, 0.0585, 0.3561], ["Zr", 0.1817, 0.1372, 0.7829], ["O", 0.0296, 0.4301, 0.3147], ["O", 0.6296, 0.2597, 0.4158], ["Hf", 0.6207, 0.098, 0.6042], ["O", 0.0755, 0.849, 0.6516], ["Zr", 0.0256, 0.537, 0.547], ["O", 0.4615, 0.0072, 0.4832], ["Zr", 0.2081, 0.1447, 0.5478], ["Zr", 0.8399, 0.003, 0.57], ["O", 0.8552, 0.1951, 0.7831], ["Zr", 0.7092, 0.6994, 0.5125], ["Zr", 0.8056, 0.6144, 0.789], ["Zr", 0.6157, 0.5513, 0.6344], ["O", 0.8145, 0.6318, 0.4602], ["O", 0.8572, 0.0432, 0.4951], ["Zr", 0.957, 0.319, 0.63], ["O", 0.8011, 0.1463, 0.5848], ["O", 0.139, 0.1776, 0.2435], ["O", 0.0665, 0.4428, 0.8149], ["O", 0.2187, 0.8658, 0.3576], ["O", 0.6779, 0.8125, 0.5654], ["Zr", 0.0849, 0.8365, 0.7358], ["Zr", 0.9394, 0.5227, 0.3241], ["Zr", 0.004, 0.2615, 0.8308], ["Zr", 0.2318, 0.465, 0.5721], ["Zr", 0.9939, 0.3143, 0.3759], ["O", 0.3553, 0.5891, 0.6296], ["Zr", 0.0299, 0.1016, 0.307], ["O", 0.6814, 0.4832, 0.3747], ["O", 0.0446, 0.3756, 0.5502], ["Zr", 0.4629, 0.7125, 0.3234], ["O", 0.0045, 0.0895, 0.827], ["Hf", 0.2482, 0.6787, 0.6626], ["Hf", 0.4342, 0.4272, 0.4958], ["O", 0.1968, 0.2915, 0.8294], ["O", 0.1335, 0.289, 0.3334], ["O", 0.8313, 0.0159, 0.287], ["O", 0.1907, 0.2543, 0.7227], ["Zr", 0.9247, 0.9834, 0.4412], ["O", 0.5429, 0.8595, 0.2663], ["O", 0.9239, 0.1653, 0.6774], ["O", 0.1463, 0.3414, 0.64], ["O", 0.8588, 0.4147, 0.6063], ["O", 0.6048, 0.2108, 0.5523], ["Zr", 0.5074, 0.1854, 0.4757], ["O", 0.1425, 0.4186, 0.4162], ["O", 0.9838, 0.6565, 0.3837], ["Zr", 0.3246, 0.8593, 0.5287], ["Hf", 0.3581, 0.9148, 0.4081], ["O", 0.2338, 0.6363, 0.539], ["O", 0.9102, 0.9352, 0.6339], ["Zr", 0.0441, 0.5333, 0.7569], ["Zr", 0.7674, 0.4512, 0.4364], ["O", 0.3434, 0.3512, 0.4128], ["O", 0.9314, 0.252, 0.9006], ["Hf", 0.7168, 0.4087, 0.5595], ["Hf", 0.7792, 0.8339, 0.6875], ["Zr", 0.2668, 0.9768, 0.634], ["Zr", 0.2957, 0.4528, 0.3567], ["O", 0.5768, 0.0389, 0.7533], ["O", 0.2073, 0.8577, 0.47], ["O", 0.3239, 0.6272, 0.3812], ["O", 0.2213, 0.1187, 0.6295], ["O", 0.6575, 0.6754, 0.2467], ["Hf", 0.4623, 0.0966, 0.7314], ["O", 0.832, 0.7422, 0.3403], ["Zr", 0.2953, 0.4418, 0.7013], ["O", 0.0728, 0.5907, 0.4668], ["O", 0.5711, 0.5855, 0.4598], ["Zr", 0.0718, 0.1343, 0.6615], ["O", 0.3861, 0.4554, 0.7709], ["Zr", 0.7526, 0.3806, 0.6926], ["O", 0.502, 0.5777, 0.3567], ["O", 0.1191, 0.0992, 0.4715], ["Hf", 0.934, 0.774, 0.5955], ["Zr", 0.9126, 0.9106, 0.8025], ["Zr", 0.6507, 0.9877, 0.3156], ["O", 0.2715, 0.9733, 0.7203], ["O", 0.6008, 0.6974, 0.6713], ["O", 0.8699, 0.3909, 0.3889], ["O", 0.7786, 0.423, 0.2878], ["O", 0.9039, 0.8526, 0.532], ["O", 0.621, 0.4794, 0.8226], ["O", 0.5906, 0.2799, 0.7342], ["O", 0.1481, 0.7115, 0.7163], ["O", 0.4642, 0.0792, 0.6525], ["O", 0.8507, 0.4396, 0.5063], ["O", 0.8003, 0.6939, 0.6509], ["O", 0.9856, 0.9203, 0.282], ["O", 0.0392, 0.1223, 0.5769], ["Zr", 0.6379, 0.2999, 0.3328], ["Zr", 0.256, 0.1615, 0.415], ["O", 0.721, 0.2028, 0.6723], ["O", 0.3667, 0.2273, 0.4915], ["O", 0.6615, 0.8126, 0.3421], ["O", 0.5134, 0.9212, 0.5778], ["O", 0.6459, 0.3991, 0.6336], ["Zr", 0.0186, 0.7329, 0.4608], ["Zr", 0.2422, 0.5967, 0.4566], ["O", 0.3767, 0.0955, 0.4109], ["O", 0.3226, 0.5074, 0.4961], ["Hf", 0.5316, 0.7911, 0.626], ["O", 0.0213, 0.698, 0.2829], ["O", 0.3732, 0.2002, 0.7731], ["O", 0.3607, 0.7823, 0.4596], ["O", 0.5376, 0.538, 0.5615], ["O", 0.9331, 0.1133, 0.3837], ["O", 0.6919, 0.9435, 0.6574], ["O", 0.4717, 0.2637, 0.3059], ["Zr", 0.5039, 0.3929, 0.7533], ["O", 0.7859, 0.9337, 0.7545], ["O", 0.0496, 0.0186, 0.7259], ["O", 0.6923, 0.5222, 0.7242], ["O", 0.9908, 0.6672, 0.784], ["O", 0.8266, 0.4416, 0.7782], ["Zr", 0.7497, 0.0792, 0.7276], ["O", 0.8829, 0.7807, 0.7411], ["O", 0.4908, 0.8991, 0.3639], ["O", 0.3433, 0.5507, 0.2878], ["O", 0.0075, 0.8703, 0.4198], ["O", 0.7587, 0.8116, 0.4422], ["O", 0.426, 0.8035, 0.6793], ["O", 0.2931, 0.3332, 0.5567], ["Zr", 0.046, 0.8393, 0.343], ["O", 0.099, 0.9388, 0.8052], ["Zr", 0.6747, 0.6518, 0.389], ["Zr", 0.7879, 0.8263, 0.2838], ["O", 0.105, 0.5321, 0.6212], ["H", 0.4082, 0.1974, 0.2848], ["H", 0.5815, 0.5948, 0.2466], ["H", 0.0126, 0.7098, 0.2457], ["H", 0.1868, 0.2681, 0.2448], ["H", 0.5904, 0.506, 0.852], ["H", 0.2681, 0.3707, 0.816], ["H", 0.7881, 0.3632, 0.7974], ["H", 0.9173, 0.3163, 0.9152]]}, "structure_after_r2scan": {"lattice_angstrom": [[12.271, 0.0, 0.0], [-6.135, 10.627, 0.0], [0.0, 0.0, 25.268]], "sites_fractional": [["Mo", 0.1451, 0.6681, 0.0766], ["Te", 0.8078, 0.3363, 0.006], ["Te", 0.8091, 0.3358, 0.1485], ["Mo", 0.3049, 0.9992, 0.0769], ["Te", 0.9758, 0.6701, 0.0069], ["Te", 0.9761, 0.6687, 0.146], ["Mo", 0.1444, 0.1673, 0.078], ["Te", 0.8081, 0.836, 0.0069], ["Te", 0.8088, 0.8354, 0.1489], ["Mo", 0.3055, 0.5011, 0.0762], ["Te", 0.9762, 0.1664, 0.0081], ["Te", 0.9748, 0.1705, 0.1474], ["Mo", 0.4765, 0.8397, 0.0769], ["Te", 0.1414, 0.5018, 0.0042], ["Te", 0.1419, 0.5018, 0.1488], ["Mo", 0.4766, 0.3384, 0.0767], ["Te", 0.1416, 0.0025, 0.0052], ["Te", 0.1432, 0.0025, 0.1499], ["Mo", 0.6421, 0.6676, 0.0779], ["Te", 0.308, 0.3347, 0.0056], ["Te", 0.3105, 0.338, 0.1477], ["Mo", 0.8051, 0.001, 0.0782], ["Te", 0.4758, 0.6701, 0.0067], ["Te", 0.472, 0.6692, 0.147], ["Mo", 0.6437, 0.1683, 0.077], ["Te", 0.309, 0.8358, 0.0052], ["Te", 0.3086, 0.8353, 0.1488], ["Mo", 0.8054, 0.5008, 0.0769], ["Te", 0.4747, 0.1682, 0.0068], ["Te", 0.4745, 0.1684, 0.147], ["Mo", 0.9774, 0.8396, 0.0774], ["Te", 0.6416, 0.5035, 0.0052], ["Te", 0.6414, 0.5009, 0.149], ["Mo", 0.976, 0.3383, 0.0764], ["Te", 0.6434, 0.0034, 0.0052], ["Te", 0.641, 0.0035, 0.1498], ["O", 0.4597, 0.4314, 0.6775], ["O", 0.2748, 0.0103, 0.5551], ["O", 0.6124, 0.3921, 0.4933], ["O", 0.8195, 0.7468, 0.8392], ["O", 0.0236, 0.7057, 0.5473], ["O", 0.9455, 0.4165, 0.6989], ["O", 0.7343, 0.1712, 0.323], ["O", 0.2688, 0.8191, 0.6077], ["O", 0.2149, 0.5434, 0.7211], ["O", 0.7712, 0.6023, 0.5646], ["O", 0.1422, 0.0587, 0.3556], ["Zr", 0.1851, 0.1399, 0.7834], ["O", 0.0357, 0.4314, 0.3128], ["O", 0.6407, 0.2583, 0.4185], ["Hf", 0.6235, 0.0997, 0.6044], ["O", 0.0785, 0.85, 0.6513], ["Zr", 0.0319, 0.5411, 0.5449], ["O", 0.4584, 0.0092, 0.4868], ["Zr", 0.2099, 0.1469, 0.5481], ["Zr", 0.8432, 0.0069, 0.5708], ["O", 0.8614, 0.1992, 0.7823], ["Zr", 0.7114, 0.7002, 0.5114], ["Zr", 0.8089, 0.6159, 0.789], ["Zr", 0.62, 0.5544, 0.6338], ["O", 0.8173, 0.6325, 0.459], ["O", 0.8548, 0.0407, 0.4958], ["Zr", 0.9614, 0.3228, 0.6292], ["O", 0.8043, 0.1496, 0.5847], ["O", 0.1358, 0.1809, 0.2437], ["O", 0.0707, 0.4442, 0.8145], ["O", 0.2289, 0.8747, 0.3553], ["O", 0.6828, 0.813, 0.5659], ["Zr", 0.0881, 0.8385, 0.7351], ["Zr", 0.9546, 0.5334, 0.3217], ["Zr", 0.0071, 0.2638, 0.8321], ["Zr", 0.2355, 0.4696, 0.5707], ["Zr", 0.9875, 0.3098, 0.3716], ["O", 0.3603, 0.5941, 0.6282], ["Zr", 0.031, 0.097, 0.3068], ["O", 0.6888, 0.4805, 0.3745], ["O", 0.0477, 0.3773, 0.5503], ["Zr", 0.4769, 0.6852, 0.3088], ["O", 0.0087, 0.0922, 0.8266], ["Hf", 0.2538, 0.6827, 0.6623], ["Hf", 0.4358, 0.4282, 0.4956], ["O", 0.2011, 0.2937, 0.8298], ["O", 0.1292, 0.2824, 0.3351], ["O", 0.8363, 0.0045, 0.2866], ["O", 0.1938, 0.2564, 0.7226], ["Zr", 0.9242, 0.9811, 0.442], ["O", 0.5412, 0.8608, 0.2752], ["O", 0.9275, 0.1675, 0.6765], ["O", 0.1509, 0.3457, 0.6399], ["O", 0.863, 0.4185, 0.6069], ["O", 0.6108, 0.2141, 0.553], ["Zr", 0.513, 0.1893, 0.4764], ["O", 0.1376, 0.4222, 0.4126], ["O", 0.9963, 0.6649, 0.3823], ["Zr", 0.3208, 0.8582, 0.5271], ["Hf", 0.3649, 0.9266, 0.4077], ["O", 0.2384, 0.6381, 0.5359], ["O", 0.9144, 0.9364, 0.6338], ["Zr", 0.0499, 0.5361, 0.7567], ["Zr", 0.7716, 0.4516, 0.4361], ["O", 0.3413, 0.3476, 0.4139], ["O", 0.9285, 0.252, 0.9003], ["Hf", 0.7221, 0.4117, 0.5592], ["Hf", 0.7832, 0.8353, 0.6873], ["Zr", 0.2696, 0.9788, 0.6338], ["Zr", 0.2934, 0.4453, 0.357], ["O", 0.5832, 0.0441, 0.7526], ["O", 0.2062, 0.8643, 0.4698], ["O", 0.3398, 0.6263, 0.3763], ["O", 0.2252, 0.1225, 0.6299], ["O", 0.6171, 0.6746, 0.2548], ["Hf", 0.4655, 0.0981, 0.7312], ["O", 0.8317, 0.7299, 0.3351], ["Zr", 0.2996, 0.4436, 0.7005], ["O", 0.0787, 0.5965, 0.4654], ["O", 0.574, 0.5838, 0.4591], ["Zr", 0.0754, 0.1365, 0.6619], ["O", 0.3895, 0.4564, 0.7698], ["Zr", 0.7578, 0.3833, 0.6914], ["O", 0.5081, 0.5616, 0.3543], ["O", 0.1191, 0.0969, 0.4728], ["Hf", 0.9374, 0.7761, 0.5945], ["Zr", 0.9157, 0.9128, 0.803], ["Zr", 0.6601, 0.9818, 0.3261], ["O", 0.2747, 0.9748, 0.7201], ["O", 0.6047, 0.6995, 0.6714], ["O", 0.8739, 0.3976, 0.386], ["O", 0.7941, 0.4298, 0.2869], ["O", 0.9084, 0.8537, 0.5307], ["O", 0.6242, 0.4806, 0.8218], ["O", 0.5922, 0.2813, 0.7313], ["O", 0.152, 0.7138, 0.7156], ["O", 0.467, 0.0808, 0.6521], ["O", 0.8563, 0.4418, 0.5063], ["O", 0.8049, 0.6961, 0.6507], ["O", 0.991, 0.9167, 0.2809], ["O", 0.0412, 0.1252, 0.5773], ["Zr", 0.672, 0.2926, 0.3341], ["Zr", 0.255, 0.1594, 0.4162], ["O", 0.7272, 0.2069, 0.6717], ["O", 0.3696, 0.2292, 0.4934], ["O", 0.6677, 0.8074, 0.3434], ["O", 0.5196, 0.9237, 0.5777], ["O", 0.6504, 0.403, 0.6331], ["Zr", 0.0211, 0.7366, 0.4599], ["Zr", 0.248, 0.5993, 0.4516], ["O", 0.3825, 0.1044, 0.4125], ["O", 0.3255, 0.5099, 0.4936], ["Hf", 0.5358, 0.7936, 0.6255], ["O", 0.0399, 0.7069, 0.2808], ["O", 0.3767, 0.2019, 0.7727], ["O", 0.3566, 0.7852, 0.4556], ["O", 0.5401, 0.539, 0.5612], ["O", 0.9309, 0.1044, 0.3835], ["O", 0.6971, 0.9458, 0.6569], ["O", 0.5072, 0.2252, 0.3015], ["Zr", 0.5082, 0.3947, 0.753], ["O", 0.7906, 0.9367, 0.754], ["O", 0.053, 0.0208, 0.7259], ["O", 0.6959, 0.5248, 0.7239], ["O", 0.9941, 0.669, 0.783], ["O", 0.8296, 0.4417, 0.7767], ["Zr", 0.7558, 0.0824, 0.7273], ["O", 0.8858, 0.7831, 0.7412], ["O", 0.5208, 0.9533, 0.3742], ["O", 0.3396, 0.5196, 0.2842], ["O", 0.0066, 0.8705, 0.4176], ["O", 0.7601, 0.8099, 0.442], ["O", 0.4315, 0.8081, 0.679], ["O", 0.2936, 0.3365, 0.5559], ["Zr", 0.056, 0.8433, 0.3416], ["O", 0.1013, 0.9407, 0.8042], ["Zr", 0.6793, 0.6466, 0.3877], ["Zr", 0.7936, 0.8228, 0.2815], ["O", 0.1124, 0.5379, 0.6193], ["H", 0.4544, 0.2004, 0.2708], ["H", 0.5975, 0.5889, 0.2482], ["H", 0.0275, 0.7197, 0.244], ["H", 0.1844, 0.2714, 0.2461], ["H", 0.595, 0.5012, 0.8535], ["H", 0.2722, 0.3731, 0.8169], ["H", 0.7973, 0.3637, 0.7962], ["H", 0.8917, 0.2984, 0.9152]]}, "definitions": "The barrier for holes is the channel's valence edge less the insulator's, and that for electrons is the insulator's conduction edge less the channel's. By our own rule, the glass's valence edge passes over one filled level for every 20 anions, which in oxides usually puts it 0.2 to 0.7 eV under the highest, and with nitrogen can put it further. Its conduction edge passes over up to as many empty levels that are spread over fewer than ten atoms.", "run_times": ["r²SCAN and HSE06 on the channel in our DFT code, 2 runs (3 to 12 atoms): 17 to 235 s each on 16 vCPUs (AMD EPYC, Intel Xeon).", "melt, quench and vibrations of the glass with PET-MAD, 6 runs (105 atoms): 776 to 2,480 s each on 4 vCPUs (AMD EPYC, Intel Xeon).", "r²SCAN relaxation of the glass in our DFT code, 6 runs (105 atoms): 126 to 591 s each on 16 vCPUs (AMD EPYC, Intel Xeon).", "levels of the glass in our DFT code, once with HSE06 and twice with dielectric-dependent PBE0, 6 runs (105 atoms): 230 to 538 s each on 16 vCPUs (AMD EPYC, Intel Xeon).", "melt and quench of the film with PET-MAD, 16 runs (147 atoms): 1,835 to 2,828 s each on 4 vCPUs (AMD EPYC).", "relaxation of the sheet on the film with PET-MAD and D3, 16 runs (183 atoms): 427 to 853 s each on 4 vCPUs (AMD EPYC).", "r²SCAN+rVV10 relaxation of the stack in our DFT code, 16 runs (183 atoms): 110 to 487 s each on 16 vCPUs (AMD EPYC, Intel Xeon)."]}